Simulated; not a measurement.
{"formula": "LaMgZn2Ga2", "space_group": "P-3m1", "property": "electric field gradients and quadrupole couplings", "method": {"name": "r²SCAN", "program": "dft", "known_error": "In our tests on 74 crystals, 83 quadrupole couplings of various elements lay typically 10% from the measured ones, and within 25% four times in five, though small ones can be far off."}, "notes": ["The gradients are for atoms at rest. Vzz is the tensor's principal value of largest size. A coupling is the size of eQVzz/h, for the isotope's tabulated quadrupole moment Q (Stone, IAEA, INDC(NDS)-0833, 2021)."], "caution": "Some of these results are doubtful; see the notes after them.", "values": {"sites": {"La": {"Vzz_1e21_V_per_m2": 1.21, "asymmetry": 0.0, "isotope": "139La", "quadrupole_coupling_size_MHz": 6.04, "highest_NQR_line_MHz": 1.29}, "Mg": {"Vzz_1e21_V_per_m2": -0.35, "asymmetry": 0.0, "isotope": "25Mg", "quadrupole_coupling_size_MHz": 1.69, "highest_NQR_line_MHz": 0.506}, "Zn": {"Vzz_1e21_V_per_m2": 4.84, "asymmetry": 0.0, "isotope": "67Zn", "quadrupole_coupling_size_MHz": 14.3, "highest_NQR_line_MHz": 4.28}, "Ga": {"Vzz_1e21_V_per_m2": 6.26, "asymmetry": 0.0, "Vzz_axis": "along c", "isotope": "69Ga", "quadrupole_coupling_size_MHz": 25.9, "highest_NQR_line_MHz": 12.9}}}, "structure": {"cell": {"a": 4.356, "c": 7.27}, "sites": [["La", "1a", 0, 0, 0], ["Mg", "1b", 0, 0, 0.5], ["Zn", "2d", "1/3", "2/3", 0.3016], ["Ga", "2d", "1/3", "2/3", 0.7246]], "relaxed_in": "r²SCAN", "starting_structure": "a calculated one from the Alexandria database"}, "ground_state": {"method": "r²SCAN", "program": "dft", "energy_above_hull_meV_per_atom": 26, "magnetic_order": "none"}, "notes_on_the_results": {"notes": ["By Löwdin's projections, Ga's p orbital along the axis of Vzz holds 0.98 electrons, and the two across it 1.10 each on average. These counts move charge from anions to cations, so they compare only between sites with like neighbours, and to about 0.03 electron. In our tests an imbalance of under 0.2 electron followed the gradient poorly.", "At La, Mg and Zn, a coarser mesh of k-points may change the gradient by up to a quarter, or by 0.04 × 10²¹ V/m² where it is small."]}, "run_times": {"this_property": ["r²SCAN single point with electric field gradients (6 atoms, 3,600 k-points): 14 s on 16 vCPUs (AMD EPYC).", "r²SCAN single point with electric field gradients (6 atoms, 1,944 k-points): 30 s on 4 vCPUs (AMD EPYC).", "r²SCAN single point (6 atoms, 972 k-points): 18 s on 4 vCPUs (AMD EPYC).", "Together these used 6.9 vCPU-minutes."]}}